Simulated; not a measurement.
{"formula": "Cd2Si2As3P", "space_group": "C2", "property": "Seebeck coefficient against doping and temperature", "of": {"carriers": "holes"}, "method": {"name": "Boltzmann equation at a constant relaxation time, on r²SCAN's bands with spin–orbit coupling", "program": "The DFT code and BoltzTraP2 26.3.1"}, "notes": ["BoltzTraP2 interpolated the bands from 560 k-points that symmetry leaves distinct, and misses further points near the edges by about 3 meV.", "Each mass is that of one parabolic band with as many holes and the same conductivity or Seebeck coefficient.", "The values without an axis are for grains of all orientations side by side. In so low a symmetry the axes are the conductivity's principal ones, which are found anew at each doping and temperature.", "While one sign of carrier conducts, the coefficient depends on how the relaxation time changes with energy, and not on its length. The second set of values has scattering in proportion to the density of states, which in doped crystals missed measurements by more, nearly always falling short, and sometimes had the wrong sign.", "Doping only moves the Fermi level in the static crystal's bands, which is crude at 10²¹ per cm³. Phonon drag and polarons are left out, and whether the crystal can be so doped or so heated isn't calculated.", "The remaining notes are on the crystal's structure and ground state.", "The gap in r²SCAN is typically 20 to 30% too narrow, by our tests."], "caution": "Some of these results are doubtful; see the notes after them.", "structure": {"cell": {"a": 12.241, "b": 5.881, "c": 5.841, "beta": 117.92}, "sites": [["Cd", "4c", 0.1211, 0, 0.8625], ["Si", "4c", 0.1229, 0.5128, 0.378], ["As", "2a", 0, 0.3002, 0], ["As", "4c", 0.2496, 0.7607, 0.2888], ["P", "2b", 0, 0.7113, 0.5]], "relaxed_in": "r²SCAN", "starting_structure": "a calculated one from the Open Quantum Materials Database"}, "values": {"net_doping_per_cm3": [1e+18, 1e+19, 1e+20, 1e+21], "seebeck_coefficient_microvolt_per_K": {"300 K": [367, 196, 107, 67], "600 K": [553, 363, 214, 112], "900 K": [668, 473, 291, 144]}, "seebeck_coefficient_with_scattering_by_density_of_states_microvolt_per_K": {"300 K": [272, 98, 12, -2], "600 K": [402, 210, 61, 4], "900 K": [499, 304, 127, 23]}, "seebeck_coefficient_by_axis_microvolt_per_K": {"best conducting": {"300 K": [352, 181, 91, 58], "600 K": [521, 331, 184, 101], "900 K": [635, 439, 261, 143]}, "second": {"300 K": [393, 220, 117, 69], "600 K": [577, 385, 226, 112], "900 K": [681, 485, 300, 145]}, "third": {"300 K": [382, 210, 131, 75], "600 K": [593, 403, 253, 122], "900 K": [707, 511, 326, 144]}}, "conductivity_over_relaxation_time_1e18_per_ohm_m_s": {"300 K": [0.087, 0.79, 5.8, 40], "600 K": [0.06, 0.59, 5.0, 36], "900 K": [0.043, 0.43, 4.0, 31]}, "conductivity_over_relaxation_time_by_axis_1e18_per_ohm_m_s": {"best conducting": {"300 K": [0.16, 1.4, 8.5, 41], "600 K": [0.089, 0.86, 6.7, 36], "900 K": [0.055, 0.54, 4.8, 31]}, "second": {"300 K": [0.06, 0.59, 5.4, 40], "600 K": [0.051, 0.51, 4.7, 36], "900 K": [0.04, 0.4, 3.8, 30]}, "third": {"300 K": [0.047, 0.43, 3.7, 39], "600 K": [0.04, 0.39, 3.7, 35], "900 K": [0.035, 0.35, 3.4, 30]}}, "undoped_seebeck_coefficient_microvolt_per_K": {"900 K": -294}, "undoped_seebeck_coefficient_with_scattering_by_density_of_states_microvolt_per_K": {"900 K": -556}, "undoped_seebeck_coefficient_by_axis_microvolt_per_K": {"best conducting": {"900 K": -240}, "second": {"900 K": -357}, "third": {"900 K": -287}}, "undoped_conductivity_over_relaxation_time_1e18_per_ohm_m_s": {"900 K": 0.001}, "undoped_conductivity_over_relaxation_time_by_axis_1e18_per_ohm_m_s": {"best conducting": {"900 K": 0.0011}, "second": {"900 K": 0.001}, "third": {"900 K": 0.00089}}, "undoped_carriers_of_each_sign_per_cm3": {"900 K": 8000000000000000.0}, "fermi_level_below_the_valence_band_top_eV": {"300 K": [-0.04, 0.03, 0.14, 0.31], "600 K": [-0.17, -0.05, 0.09, 0.28], "900 K": [-0.35, -0.17, 0.02, 0.24]}, "conductivity_mass_in_electron_masses": {"300 K": [0.32, 0.36, 0.48, 0.7], "600 K": [0.47, 0.48, 0.56, 0.79], "900 K": [0.65, 0.66, 0.7, 0.92]}, "seebeck_mass_in_electron_masses": {"300 K": [0.37, 0.43, 0.84, 2.3], "600 K": [0.79, 0.84, 1.2, 2.1], "900 K": [1.3, 1.3, 1.5, 1.9]}, "highest_power_factor_over_relaxation_time_1e10_W_per_m_K2_s": {"300 K": 18, "600 K": 45, "900 K": 64}, "doping_at_that_power_factor_per_cm3": {"300 K": 1e+21, "600 K": 9e+20, "900 K": 9e+20}, "seebeck_coefficient_at_that_power_factor_microvolt_per_K": {"300 K": 67, "600 K": 117, "900 K": 151}, "with_a_coefficient_of_at_least_100_microvolt_per_K": {"highest_power_factor_over_relaxation_time_1e10_W_per_m_K2_s": {"300 K": 8.1}, "doping_at_that_power_factor_per_cm3": {"300 K": 1e+20}, "seebeck_coefficient_at_that_power_factor_microvolt_per_K": {"300 K": 100}}, "gap_of_these_bands_eV": 1.35}, "ground_state": {"method": "r²SCAN", "program": "dft", "energy_above_hull_meV_per_atom": 3, "magnetic_order": "none"}, "notes_on_the_results": {"notes": ["The bands have a gap of 1.35 eV, against a gap of 1.38 eV without spin–orbit coupling.", "Within 0.3 eV of their top, the valence bands have maxima at Γ (one valley), at Γ (one valley, 0.24 eV lower) and at a point near k = (0, 0.61, 0) (2 valleys, 0.27 eV lower). Here k is in the reciprocal axes of the conventional cell. Valleys with a barrier of under 15 meV between them count as one.", "The undoped values hang on the gap, and the coefficient above all on the assumption that electrons and holes have the same relaxation time. At 900 K they hold only for a perfect crystal, since a real one's defects can outnumber so few carriers. At 300 and 600 K the gap is too wide for the sums to give them.", "The highest power factor is sought among the dopings of 10¹⁷ to 10²¹ per cm³ that give the coefficient the carriers' own sign, and leave the Fermi level within 0.5 eV of the gap. At 300 K it is still rising at one of those limits. At 300 K its coefficient is under 100 μV/K in size, so the carriers' own conduction of heat would leave a poor thermoelectric."], "on_the_method": {"known_error": "In our only tests with gaps over 1 eV in r²SCAN, on three oxides and TiCoSb, whose gaps reach 2.2 eV, it fell short of all 14 measured coefficients, typically by a third."}}, "run_times": {"this_property": ["r²SCAN+SOC single point with band energies, 4 runs (8 atoms, 60 k-points): from 16 s (bands at 37 k-points) to 80 s (bands at 257 k-points) on 16 vCPUs (AMD EPYC), summing to 3.2 min.", "BoltzTraP2, band interpolation and Boltzmann transport (8 atoms, 16 bands, 560 irreducible k-points): 29 s on 4 vCPUs (Intel Xeon).", "BoltzTraP2, band interpolation and search for valleys (8 atoms, 16 bands, 560 irreducible k-points): 30 s on 4 vCPUs (Intel Xeon).", "Together these used 55 vCPU-minutes."]}}